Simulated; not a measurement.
{"series": "Loss of Cl from CrClₙ as a radical, in the gas", "what_changes": "the number of ligands, n", "about": "These values are gathered from the members' own records, and the series may have further members that aren't given here. A pair of members is compared in the methods that have both. The methods disagree on it if two put it in opposite orders, each by more than any stated margin, and it's otherwise too close to tell if one is within that margin. Signs are counted likewise. A percentage is null where the mean size is within the margin. Agreement between methods doesn't show that they're right.", "quantities": [{"quantity": "the reaction's enthalpy at 298 K, in kJ/mol", "methods_and_checks": ["Single points, in Gaussian bases, on PBE0-D3(BJ) structures, with shared vibrational and spin–orbit terms. CCSD(T) is in a triple-zeta basis, with MP2's correction to quadruple zeta. A member may never have been made. The check that follows covers only the members that are marked as within it. On 30 measured transition metals' bond enthalpies (nearly all to F, Cl or methyl, and none of them to Zr or Hf), ωB97M-V is off by a mean of 18 kJ/mol (4.8%), and passes the marks that were set beforehand."], "members": [{"member": "CrCl4", "note": "It's within the check. CCSD(T) is unsure for CrCl3, whose T1 diagnostic is 0.054.", "ωB97M-V": 221.8, "PBE0-D3(BJ)": 234.5, "r²SCAN-D4": 292.1, "ωB97M(2)": 274.9, "CCSD(T)": 238.4}, {"member": "CrCl3", "note": "It's within the check. CCSD(T) is unsure for CrCl3, whose T1 diagnostic is 0.054.", "ωB97M-V": 275.2, "PBE0-D3(BJ)": 288.3, "r²SCAN-D4": 319.5, "ωB97M(2)": 294.4, "CCSD(T)": 281.4}, {"member": "CrCl2", "note": "It's within the check. CCSD(T) is unsure for CrCl, whose T1 diagnostic is 0.110.", "ωB97M-V": 370.3, "PBE0-D3(BJ)": 364.6, "r²SCAN-D4": 372.3, "ωB97M(2)": 380.6, "CCSD(T)": 386.5}, {"member": "CrCl", "note": "It's within the check. CCSD(T) is unsure for CrCl, whose T1 diagnostic is 0.110.", "ωB97M-V": 382.8, "PBE0-D3(BJ)": 368.3, "r²SCAN-D4": 376.2, "ωB97M(2)": 381.3, "CCSD(T)": 370.1}], "agreement": {"margin": 4.0, "all methods": {"on_each_member's_sign": {"agree": 4, "disagree": 0}, "on_each_pair's_order": {"agree": 5, "disagree": 1}}, "PBE0-D3(BJ) against ωB97M-V": {"on_each_member's_sign": {"agree": 4, "disagree": 0}, "on_each_pair's_order": {"agree": 5, "disagree": 0, "too_close_to_tell": 1}, "mean_difference": 1.4, "mean_absolute_difference_as_percent_of_the_mean_size": 3.7, "mean_absolute_difference_in_changes_between_members_as_percent_of_their_mean_size": 17.5}, "r²SCAN-D4 against ωB97M-V": {"on_each_member's_sign": {"agree": 4, "disagree": 0}, "on_each_pair's_order": {"agree": 5, "disagree": 0, "too_close_to_tell": 1}, "mean_difference": 27.5, "mean_absolute_difference_as_percent_of_the_mean_size": 9.9, "mean_absolute_difference_in_changes_between_members_as_percent_of_their_mean_size": 47.2}, "ωB97M(2) against ωB97M-V": {"on_each_member's_sign": {"agree": 4, "disagree": 0}, "on_each_pair's_order": {"agree": 5, "disagree": 0, "too_close_to_tell": 1}, "mean_difference": 20.3, "mean_absolute_difference_as_percent_of_the_mean_size": 6.7, "mean_absolute_difference_in_changes_between_members_as_percent_of_their_mean_size": 29.9}, "CCSD(T) against ωB97M-V": {"on_each_member's_sign": {"agree": 4, "disagree": 0}, "on_each_pair's_order": {"agree": 5, "disagree": 1}, "mean_difference": 6.57, "mean_absolute_difference_as_percent_of_the_mean_size": 4.1, "mean_absolute_difference_in_changes_between_members_as_percent_of_their_mean_size": 16.9}}}, {"quantity": "the length of the bond that breaks, in Å", "methods_and_checks": ["Relaxed in PBE0-D3(BJ), in the DFT code. On 33 measured gas-phase bond lengths, PBE0-D3(BJ) is off by a mean of 0.009 Å (0.5%), and passes the marks that were set beforehand."], "members": [{"member": "CrCl4", "PBE0-D3(BJ)": 2.097}, {"member": "CrCl3", "PBE0-D3(BJ)": 2.12}, {"member": "CrCl2", "PBE0-D3(BJ)": 2.167}, {"member": "CrCl", "PBE0-D3(BJ)": 2.191}]}]}